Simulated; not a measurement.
{"formula": "K3Si(NO3)F6", "space_group": "P6_3/mmc", "property": "phonon spectrum", "method": {"name": "harmonic phonons by finite displacements in r²SCAN", "program": "The DFT code for the forces and phonopy 4.13 for the interpolation, with our own scripts for the force constants and sums", "known_error": "In our tests of r²SCAN on insulators without moments, the highest optical frequency at Γ, without any longitudinal shift, was typically 1.3% from the measured one (91 crystals) and the entropy at 298 K 1.2% (62), with nine in ten within about 6 and 4%, but one soft polar mode was 30% too low."}, "notes": ["The force constants are from frozen waves at 4 distinct wavevectors, on a superlattice that is at least 11 Å across.", "The LO–TO splitting is from Born charges and ε∞ found by perturbation theory with r²SCAN.", "The optical frequencies at Γ are without the shift of the longitudinal modes.", "The sums over the modes are given whether or not the crystal survives to each temperature, and leave out anharmonicity and thermal expansion.", "An instability between the calculated wavevectors could be missed, as could a weak one to a uniform strain.", "The Debye temperature is that of a Debye spectrum with the same mean frequency, and can lie far from the usual one, which rests on the sound waves.", "The dispersion's lines are in the reciprocal axes of the conventional cell, and run from Γ up to the wave that doubles the primitive cell. A point with * is interpolated, which is least sure for the lowest branches, and can make a real mode imaginary. At ζ = 0 the longitudinal modes have their shift for that direction.", "The remaining notes are on the crystal's structure and ground state.", "The gap in r²SCAN is typically 20 to 30% too narrow, by our tests."], "structure": {"cell": {"a": 5.588, "c": 14.282}, "sites": [["K", "2b", 0, 0, 0.25], ["K", "4f", "1/3", "2/3", 0.5902], ["Si", "2a", 0, 0, 0], ["N", "2c", "1/3", "2/3", 0.25], ["O", "6h", 0.4629, 0.9258, 0.25], ["F", "12k", 0.1431, 0.2862, 0.0684]], "relaxed_in": "r²SCAN", "starting_structure": "a calculated one from the Materials Project"}, "values": {"has_imaginary_modes": false, "highest_frequency_cm-1": 1430, "optical_frequencies_at_gamma_cm-1": [36, 36, 44, 44, 52, 52, 53, 53, 66, 66, 73, 87, 88, 89, 96, 107, 109, 115, 127, 127, 129, 129, 138, 138, 138, 138, 139, 146, 154, 169, 169, 171, 171, 177, 177, 177, 177, 180, 180, 264, 264, 264, 264, 270, 270, 402, 402, 403, 403, 403, 403, 476, 476, 476, 476, 476, 485, 487, 487, 488, 488, 652, 652, 722, 722, 723, 723, 730, 730, 730, 730, 757, 809, 830, 830, 1078, 1078, 1390, 1390, 1390, 1390], "highest_longitudinal_frequency_at_gamma_cm-1": 1430, "frequencies_at_zone_boundary_cm-1": {"A": [22, 22, 22, 22, 46, 46, 49, 49, 49, 49, 61, 61, 61, 61, 88, 88, 103, 103, 110, 110, 128, 128, 128, 128, 138, 138, 138, 138, 139, 139, 164, 164, 170, 170, 170, 170, 177, 177, 177, 177, 180, 180, 264, 264, 264, 264, 270, 270, 402, 402, 403, 403, 403, 403, 476, 476, 476, 476, 484, 484, 488, 488, 488, 488, 652, 652, 722, 722, 722, 722, 730, 730, 730, 730, 809, 809, 830, 830, 1078, 1078, 1390, 1390, 1390, 1390], "M": [57, 60, 60, 61, 64, 67, 77, 79, 80, 80, 80, 82, 86, 87, 91, 92, 99, 100, 108, 114, 116, 120, 124, 125, 126, 132, 138, 138, 139, 144, 146, 149, 161, 161, 164, 169, 172, 172, 179, 181, 193, 193, 262, 263, 266, 267, 275, 275, 395, 398, 400, 400, 408, 409, 473, 476, 477, 477, 487, 488, 488, 488, 504, 510, 651, 651, 723, 724, 724, 726, 732, 733, 735, 740, 770, 784, 829, 831, 1078, 1078, 1386, 1387, 1425, 1428], "L": [60, 60, 62, 62, 66, 66, 73, 73, 80, 80, 84, 84, 87, 87, 89, 89, 101, 101, 109, 109, 119, 119, 124, 124, 128, 128, 138, 138, 140, 140, 150, 150, 161, 161, 167, 167, 171, 171, 181, 181, 193, 193, 262, 262, 267, 267, 275, 275, 396, 396, 400, 400, 409, 409, 475, 475, 477, 477, 487, 487, 488, 488, 507, 507, 651, 651, 723, 723, 725, 725, 733, 733, 738, 738, 777, 777, 830, 830, 1078, 1078, 1387, 1387, 1426, 1426]}, "dispersion_cm-1": {"(ζ, 0, 0)": {"ζ = 0": [0, 0, 0, 36, 36, 44, 44, 52, 52, 53, 53, 66, 66, 73, 87, 88, 89, 96, 107, 109, 115, 127, 127, 129, 129, 138, 138, 138, 139, 146, 154, 162, 169, 169, 171, 171, 177, 177, 177, 180, 181, 209, 264, 264, 264, 264, 270, 270, 402, 402, 403, 403, 403, 403, 476, 476, 476, 476, 484, 485, 487, 487, 488, 488, 652, 652, 722, 723, 723, 723, 730, 730, 730, 757, 777, 809, 830, 830, 1078, 1078, 1390, 1390, 1390, 1430], "ζ = 1/4*": [34, 36, 47, 55, 57, 59, 64, 64, 65, 68, 73, 77, 88, 90, 91, 94, 99, 103, 104, 107, 110, 113, 116, 123, 124, 126, 129, 134, 139, 140, 157, 157, 165, 166, 170, 171, 176, 180, 181, 189, 190, 195, 263, 264, 265, 266, 272, 272, 396, 400, 402, 402, 406, 406, 475, 476, 476, 480, 484, 486, 487, 488, 496, 501, 652, 652, 722, 723, 724, 724, 731, 732, 746, 756, 766, 782, 829, 831, 1077, 1078, 1388, 1389, 1414, 1429], "ζ = 1/2": [57, 60, 60, 61, 64, 67, 77, 79, 80, 80, 80, 82, 86, 87, 91, 92, 99, 100, 108, 114, 116, 120, 124, 125, 126, 132, 138, 138, 139, 144, 146, 149, 161, 161, 164, 169, 172, 172, 179, 181, 193, 193, 262, 263, 266, 267, 275, 275, 395, 398, 400, 400, 408, 409, 473, 476, 477, 477, 487, 488, 488, 488, 504, 510, 651, 651, 723, 724, 724, 726, 732, 733, 735, 740, 770, 784, 829, 831, 1078, 1078, 1386, 1387, 1425, 1428]}, "(ζ, ζ, 0)": {"ζ = 0": [0, 0, 0, 36, 36, 44, 44, 52, 52, 53, 53, 66, 66, 73, 87, 88, 89, 96, 107, 109, 115, 127, 127, 129, 129, 138, 138, 138, 139, 146, 154, 162, 169, 169, 171, 171, 177, 177, 177, 180, 181, 209, 264, 264, 264, 264, 270, 270, 402, 402, 403, 403, 403, 403, 476, 476, 476, 476, 484, 485, 487, 487, 488, 488, 652, 652, 722, 723, 723, 723, 730, 730, 730, 757, 777, 809, 830, 830, 1078, 1078, 1390, 1390, 1390, 1430], "ζ = 1/3*": [61, 67, 67, 73, 73, 78, 78, 79, 79, 83, 85, 89, 89, 91, 91, 92, 97, 106, 112, 112, 114, 114, 126, 129, 130, 130, 130, 133, 134, 134, 145, 148, 153, 153, 173, 173, 175, 175, 177, 178, 193, 193, 264, 264, 265, 265, 276, 276, 396, 398, 403, 403, 404, 404, 473, 475, 483, 483, 483, 483, 496, 496, 499, 499, 651, 651, 723, 723, 725, 727, 733, 738, 753, 753, 758, 758, 829, 829, 1078, 1078, 1399, 1401, 1414, 1414], "ζ = 1/2": [57, 60, 60, 61, 64, 67, 77, 79, 80, 80, 80, 82, 86, 87, 91, 92, 99, 100, 108, 114, 116, 120, 124, 125, 126, 132, 138, 138, 139, 144, 146, 149, 161, 161, 164, 169, 172, 172, 179, 181, 193, 193, 262, 263, 266, 267, 275, 275, 395, 398, 400, 400, 408, 409, 473, 476, 477, 477, 487, 488, 488, 488, 504, 510, 651, 651, 723, 724, 724, 726, 732, 733, 735, 740, 770, 784, 829, 831, 1078, 1078, 1386, 1387, 1425, 1428]}, "(0, 0, ζ)": {"ζ = 0": [0, 0, 0, 36, 36, 44, 44, 52, 52, 53, 53, 66, 66, 73, 87, 89, 96, 102, 107, 115, 127, 127, 129, 129, 137, 138, 138, 138, 138, 146, 154, 169, 169, 170, 171, 171, 177, 177, 177, 177, 180, 181, 264, 264, 264, 264, 270, 270, 402, 402, 403, 403, 403, 403, 476, 476, 476, 476, 484, 485, 487, 487, 488, 488, 652, 652, 722, 722, 723, 723, 730, 730, 730, 730, 809, 809, 830, 831, 1078, 1078, 1390, 1390, 1390, 1390], "ζ = 1/4*": [11, 11, 24, 31, 31, 46, 46, 52, 52, 56, 56, 64, 65, 65, 87, 88, 100, 103, 108, 113, 127, 127, 128, 128, 138, 138, 138, 138, 138, 143, 158, 168, 169, 169, 170, 170, 177, 177, 177, 177, 180, 180, 264, 264, 264, 264, 270, 270, 402, 402, 403, 403, 403, 403, 476, 476, 476, 476, 484, 485, 488, 488, 488, 488, 652, 652, 722, 722, 723, 723, 730, 730, 730, 730, 809, 809, 830, 831, 1078, 1078, 1390, 1390, 1390, 1390], "ζ = 1/2": [22, 22, 22, 22, 46, 46, 49, 49, 49, 49, 61, 61, 61, 61, 88, 88, 103, 103, 110, 110, 128, 128, 128, 128, 138, 138, 138, 138, 139, 139, 164, 164, 170, 170, 170, 170, 177, 177, 177, 177, 180, 180, 264, 264, 264, 264, 270, 270, 402, 402, 403, 403, 403, 403, 476, 476, 476, 476, 484, 484, 488, 488, 488, 488, 652, 652, 722, 722, 722, 722, 730, 730, 730, 730, 809, 809, 830, 830, 1078, 1078, 1390, 1390, 1390, 1390]}}, "density_of_states": {"bin_width_cm-1": 100, "percent_of_modes": [20, 30, 7, 2, 15, 1, 2, 12, 2, 0, 2, 0, 0, 2, 2]}, "mean_frequency_cm-1": 380, "mean_frequency_by_element_cm-1": {"K": 120, "Si": 569, "N": 938, "O": 469, "F": 341}, "debye_temperature_of_the_mean_frequency_K": 729, "widest_gap_cm-1": 308, "branch_groups": [{"branches": 42, "range_cm-1": [0, 209], "kinetic_energy_percent": {"K": 43, "F": 26, "O": 25}}, {"branches": 6, "range_cm-1": [262, 276], "kinetic_energy_percent": {"F": 99}}, {"branches": 6, "range_cm-1": [395, 409], "kinetic_energy_percent": {"F": 100}}, {"branches": 10, "range_cm-1": [473, 510], "kinetic_energy_percent": {"F": 90}}, {"branches": 2, "range_cm-1": [651, 652], "kinetic_energy_percent": {"F": 100}}, {"branches": 10, "range_cm-1": [722, 809], "kinetic_energy_percent": {"O": 38, "Si": 37, "F": 22}}, {"branches": 2, "range_cm-1": [829, 831], "kinetic_energy_percent": {"N": 75, "O": 23}}, {"branches": 2, "range_cm-1": [1077, 1078], "kinetic_energy_percent": {"O": 100}}, {"branches": 4, "range_cm-1": [1386, 1430], "kinetic_energy_percent": {"N": 72, "O": 28}}], "zero_point_energy_meV_per_atom": 70.6, "vibrational_free_energy_meV_per_atom": {"50 K": 70, "100 K": 67, "200 K": 53, "298 K": 31, "600 K": -71, "1000 K": -260}, "vibrational_entropy_J_per_K_mol_atoms": {"50 K": 3.1, "100 K": 8.8, "200 K": 17.9, "298 K": 24.8, "600 K": 39.3, "1000 K": 51.1}, "isochoric_heat_capacity_J_per_K_mol_atoms": {"50 K": 5.7, "100 K": 10.7, "200 K": 15.7, "298 K": 18.6, "600 K": 22.5, "1000 K": 23.9}, "isochoric_specific_heat_at_298_K_J_per_g_K": 0.811, "mean_on_site_force_constant_N_per_m": {"K": 38, "Si": 652, "N": 943, "O": 372, "F": 178}, "rms_displacement_along_one_axis_at_298_K_Å": {"K": 0.146, "Si": 0.115, "N": 0.126, "O": 0.146, "F": 0.163}, "rms_displacement_along_one_axis_at_0_K_Å": {"K": 0.064, "Si": 0.049, "N": 0.06, "O": 0.073, "F": 0.072}, "rms_displacement_by_axis_at_298_K_Å": {"K": {"c": 0.163, "perpendicular to c": 0.136}, "Si": {"c": 0.114, "perpendicular to c": 0.116}, "N": {"c": 0.128, "perpendicular to c": 0.125}, "O": {"c": 0.165, "perpendicular to c": 0.136}, "F": {"c": 0.172, "perpendicular to c": 0.159}}}, "ground_state": {"method": "r²SCAN", "program": "dft", "energy_above_hull_meV_per_atom": 0, "magnetic_order": "none"}, "notes_on_the_results": {"notes": ["The zone's boundary is listed only where a wave doubles the cell. The softest mode there has 39% of its kinetic energy on F, 35% on K and 13% on O, and moves the atoms mostly perpendicular to c."]}, "run_times": {"this_property": ["r²SCAN single point (28 atoms, 32 k-points): 18 s on 4 vCPUs (AMD EPYC).", "r²SCAN single point, 47 runs: from 9 s (28 atoms, 32 k-points) to 22 s (56 atoms, 16 k-points) on 16 vCPUs (AMD EPYC), summing to 12 min.", "r²SCAN DFPT permittivity and Born charges with their ground state (28 atoms, 32 k-points, further k-points of its own for the field's response): 26 s on 16 vCPUs (AMD EPYC).", "phonopy, phonon spectrum and thermal properties from given force constants (28 atoms): 5 s on 4 vCPUs (AMD EPYC).", "phonopy, phonon density of states from given force constants (28 atoms): 3 s on 4 vCPUs (AMD EPYC).", "phonopy, phonon dispersion from given force constants (28 atoms): 2 s on 4 vCPUs (AMD EPYC).", "Together these used 3.4 vCPU-hours."]}}